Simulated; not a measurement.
{"material": "amorphous Hf₈₇Lu₁₃ oxide", "nominal_atomic_percent": {"Hf": 29.64, "Lu": 4.43, "O": 65.93}, "how_its_cells_were_made": "The learned potential PET-MAD-S 1.6 cooled 6 melts of about 99 atoms (starting temperature 4200 to 4500 K) at 93 to 280 K/ps, with its pressure corrected to DFT's, to 45% of their starting temperature, and then to 300 K in a few ps. VASP, in r²SCAN+rVV10 without spin, then relaxed each glass's atoms and volume at 0 K. Springs kept the hot anions from pairing. So fast a quench leaves more disorder than a real glass has, and the composition may really crystallise or unmix.", "cell": "Number 2 of 6. One cell's values scatter about the glass's.", "atoms_in_the_cell": {"Hf": 29, "Lu": 4, "O": 64}, "structure": {"method": "A learned potential's quench, last relaxed in r²SCAN+rVV10 by our DFT code.", "cubic_cell_side_angstrom": 10.591, "positions_angstrom": {"Hf": [[4.5, 4.14, 3.39], [2.39, 6.56, 1.45], [6.62, 6.47, 8.99], [4.36, 4.68, 10.43], [5.66, 9.22, 7.31], [10.21, 6.08, 2.3], [8.21, 4.49, 4.01], [9.03, 9.43, 6.01], [9.87, 1.79, 2.32], [9.66, 8.25, 8.84], [1.47, 10.48, 4.1], [1.88, 10.19, 7.69], [4.3, 9.08, 10.36], [4.33, 1.3, 5.88], [7.07, 10.15, 0.78], [2.05, 3.19, 8.14], [2.65, 7.1, 8.3], [1.25, 3.89, 4.42], [9.91, 1.87, 6.14], [6.56, 7.15, 5.01], [2.97, 1.97, 1.21], [6.82, 6.58, 1.61], [4.19, 4.97, 6.55], [9.27, 8.96, 2.88], [6.97, 3.11, 0.98], [1.57, 7.3, 5.22], [7.11, 1.12, 8.55], [4.43, 9.11, 3.33], [9.85, 4.93, 10.05]], "Lu": [[9.47, 5.43, 6.89], [10.14, 1.55, 9.63], [1.41, 9.85, 0.73], [6.87, 1.1, 3.81]], "O": [[8.31, 0.47, 10.09], [6.56, 4.69, 2.7], [7.84, 8.42, 1.58], [6.03, 0.81, 6.82], [5.37, 2.67, 4.51], [8.1, 2.68, 3.0], [6.41, 1.3, 1.6], [3.03, 6.23, 10.15], [0.86, 1.62, 0.89], [3.1, 4.42, 4.92], [6.47, 2.58, 9.69], [1.41, 8.26, 7.09], [2.56, 3.23, 2.85], [3.84, 2.94, 7.03], [0.15, 3.61, 8.85], [2.7, 0.36, 2.65], [6.54, 7.3, 7.13], [0.05, 8.75, 4.55], [5.28, 9.59, 1.55], [5.26, 8.67, 5.41], [2.43, 5.11, 7.83], [9.1, 2.96, 0.55], [1.47, 1.3, 8.57], [5.7, 7.45, 3.13], [8.62, 0.71, 5.09], [5.65, 7.36, 0.12], [0.52, 5.61, 5.51], [0.77, 5.34, 0.83], [1.54, 6.19, 3.3], [4.54, 7.97, 8.53], [3.03, 8.43, 1.45], [7.88, 5.71, 5.6], [7.9, 8.78, 4.48], [6.37, 5.01, 0.16], [1.04, 3.04, 6.29], [0.04, 9.88, 9.54], [4.02, 5.55, 1.84], [3.27, 6.8, 6.29], [7.78, 9.73, 7.54], [8.87, 1.84, 7.85], [2.4, 0.66, 5.69], [0.12, 6.57, 9.08], [8.29, 5.28, 8.73], [7.97, 7.87, 9.62], [8.7, 5.71, 0.96], [8.49, 6.52, 3.31], [10.13, 4.21, 3.17], [0.13, 7.96, 1.68], [2.97, 3.24, 10.06], [0.08, 10.54, 6.58], [2.38, 8.87, 9.43], [9.04, 3.57, 5.6], [0.37, 1.87, 4.07], [3.29, 0.3, 0.13], [9.42, 7.66, 6.93], [8.42, 0.17, 2.37], [2.62, 8.74, 4.19], [0.13, 10.41, 2.51], [4.73, 3.18, 1.39], [5.9, 10.13, 9.5], [5.02, 5.19, 8.47], [4.95, 0.21, 4.19], [3.87, 10.3, 7.38], [5.36, 5.45, 4.97]]}}, "density": {"method": "The volume that VASP's r²SCAN+rVV10 gave after the learned potential's quench.", "known_error": "It was 4% from the measured density (root mean square) in 45 oxide glasses and dense films.", "g_per_cm3": 9.64}, "thermal_conductivity": {"method": "Calculated by the harmonic theory of Allen and Feldman, in r²SCAN+rVV10 without spin, by our plane-wave PAW DFT code. That relaxed the cell's atoms again at its volume, to 0.003 eV/Å, and found its force constants by perturbation theory, at 500 eV and Γ. They were interpolated to 4×4×4 wavevectors, with the long-ranged forces of the Born charges. A mode's diffusivity sums its couplings to the others by the heat flux, and we gave that sum's delta function a Gaussian's standard deviation of 1.1 meV, which is four spacings of the lower half of the modes. The modes have Bose–Einstein statistics, and the structure is frozen at every temperature. Anharmonicity, the long free paths of sound waves, any electrons' heat and a film's interfaces are left out.", "known_error": "It usually reads low, and it failed its check on films. For about 55 bulk oxide glasses at room temperature, it gave a median 0.8 of the measured value, and 0.65 to 1.1 for eight in ten. About a quarter of those were measured as diffusivities, which we multiplied by our own heat capacities. For 19 oxide and nitride films the median was 0.8 too, but that range was 0.5 to 1.6, and it predicted the changes between one laboratory's films no better than assuming none. In–Zn and In–Ga–Zn oxides read 0.45 to 0.75, and no oxide of Hf or Zr could be checked. Other temperatures are nearly unchecked, and the cold values can be much lower still, as Si₃N₄'s was at 100 K.", "at_300_k_w_per_m_k": 0.887, "along_x_y_and_z_at_300_k_w_per_m_k": [0.891, 0.912, 0.859], "by_temperature_w_per_m_k": {"100 K": 0.446, "150 K": 0.61, "200 K": 0.734, "250 K": 0.823, "300 K": 0.887, "400 K": 0.966, "500 K": 1.01, "600 K": 1.04}}, "dielectric_response": {"method": "Perturbation theory in r²SCAN+rVV10 by our DFT code, on a shifted 2×2×2 mesh, with the ions' part from the harmonic modes at Γ. One soft mode can dominate that part in a cell.", "known_error": "These weren't themselves checked against measurements. In 356 oxide cells both constants were a median 2% above those of a method in VASP, whose static constant erred by about 25% against measured oxides. That one was 1.6 to 1.8 times too high for five of nine films with much La or Zr, and only 0.4 to 0.6 of the four highest measured constants, those of Nb₂O₅, SrTa₂O₆, LaLuO₃ and a bismuth borate.", "electronic_dielectric_constant": 4.44, "static_dielectric_constant": 26.8, "mean_born_charges_e": {"Hf": 5.08, "Lu": 3.83, "O": -2.54}}, "notes_on_the_results": {"remarks": ["1 of the 6 melts showed Bragg peaks at first, and ended amorphous only when cooled again, faster."]}, "run_times": ["r²SCAN+rVV10 relaxation, perturbation theory with a field and Allen–Feldman sums in our DFT code (97 atoms): 959 s on 16 vCPUs (AMD EPYC)."]}